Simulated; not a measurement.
{"formula": "CaPdCd", "space_group": "Pnma", "property": "electron–phonon coupling and superconductivity", "method": {"name": "Harmonic phonons and their coupling to the electrons by linear response in r²SCAN, without spin–orbit coupling, and then the isotropic Eliashberg equations, with an assumed μ* of 0.13, the conventional value (arXiv:cond-mat/9604124), which we take at the phonons' root mean square energy", "program": "dft", "known_error": "In our tests on 39 superconductors it gave 0.3 to 5.5 times the measured transition temperature, and typically 1.3 times, on 20 its λ was typically 1.5 times the value inferred from experiment, and a few metals that hardly superconduct, or don't, got transitions of up to 12 K."}, "notes": ["The mesh of phonons stands for a supercell 11 Å wide. The electrons' smearing of 0.4 eV, with which the phonons were calculated, can hide a weak charge-density wave. For the sums over the Fermi surface, the phonons and their coupling were interpolated onto a much denser mesh.", "A transition temperature of zero means that none was found down to 0.1 K."], "caution": "Some of these results are doubtful; see the notes after them.", "structure": {"cell": {"a": 7.307, "b": 4.294, "c": 8.534}, "sites": [["Ca", "4c", 0.0336, 0.25, 0.1792], ["Pd", "4c", 0.2624, 0.25, 0.8716], ["Cd", "4c", 0.1426, 0.25, 0.5631]], "relaxed_in": "r²SCAN", "starting_structure": "a calculated one from the Materials Project"}, "values": {"electron_phonon_coupling_lambda": 0.21, "lambda_by_the_element_that_moves": {"Ca": 0.05, "Pd": 0.08, "Cd": 0.08}, "three_lowest_branches_share_of_lambda_percent": 20, "most_strongly_coupled_share_of_the_zone_that_gives_half_of_lambda_percent": 45, "superconducting_temperature_K": 0.0, "superconducting_temperature_at_other_mu_star_K": {"0.10": 0, "0.16": 0}, "superconducting_temperature_anisotropic_K": 0.0, "sommerfeld_coefficient_with_phonon_enhancement_mJ_per_K2_per_mol_of_formula_units": 3.5, "states_of_both_spins_at_fermi_level_per_eV_per_atom": 0.41, "plasma_energy_eV": 4.8, "root_mean_square_fermi_speed_1e6_m_per_s": 0.69, "coupling_weighted_logarithmic_mean_phonon_energy_meV": 11, "coupling_weighted_root_mean_square_phonon_energy_meV": 14, "lambda_times_mean_square_phonon_energy_meV2": 39, "phonon_energy_below_which_half_of_lambda_lies_meV": 11, "highest_phonon_energy_meV": 23}, "ground_state": {"method": "r²SCAN", "program": "dft", "energy_above_hull_meV_per_atom": 0, "magnetic_order": "none"}, "notes_on_the_results": {"notes": ["With an eighth of the points on the mesh for the Fermi surface, λ comes out within 1%. The full mesh's density of states is within 3% of the converged one. The phonons' own mesh wasn't refined. At q = (0, 0, 0.5), q = (0, 0.5, 0.5), q = (0.5, 0, 0), q = (0.5, 0, 0.5), q = (0.5, 0.5, 0) and q = (0.5, 0.5, 0.5) in the reciprocal axes of the cell that is given, where a distortion would double the primitive cell, the phonons are merely interpolated, so an instability there could be missed."]}, "run_times": {"this_property": ["r²SCAN single point, 2 runs (12 atoms): 15 s (32 k-points) and 41 s (320 k-points) on 4 vCPUs (Intel Xeon).", "r²SCAN relaxation (12 atoms, 144 k-points, 4 steps): 11 s on 16 vCPUs (Intel Xeon).", "r²SCAN DFPT electron–phonon coupling with its ground state, Boltzmann resistivity and Eliashberg equations (12 atoms, 108 k-points, 4-point q-mesh, 2,048-point fine k- and q-mesh): 2.0 h on 60 vCPUs (Intel Xeon).", "Together these used 121 vCPU-hours."]}}